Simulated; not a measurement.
{"formula": "C18H12Cl3OP", "space_group": "P-1", "property": "spin–orbit splittings at the band edges", "method": {"name": "r²SCAN with spin–orbit coupling", "program": "dft", "known_error": "In our tests on 11 semiconductors with no atom heavier than tellurium, r²SCAN's split-off energies were typically 5% under the measured ones (in Carrier and Wei, arXiv:cond-mat/0403409), while its gaps are usually too narrow, and its spin splittings have had only one test against measurement (Sakano et al., arXiv:1205.3005)."}, "notes": ["The bands, and so the gap, were made self-consistent with spin–orbit coupling, with no atom moved.", "The crystal has an inversion, which with time reversal keeps every level twofold, so no band's spins are split.", "Coordinates of k are in the reciprocal axes of the conventional cell.", "The remaining notes are on the crystal's structure and ground state.", "In a crystal of molecules, the gap in r²SCAN+rVV10 was typically 35 to 45% narrower than by G₀W₀ in our tests."], "structure": {"cell": {"a": 6.013, "b": 8.866, "c": 15.511, "alpha": 92.61, "beta": 96.4, "gamma": 103.12}, "sites": [["C", "2i", 0.0309, 0.2975, 0.0282], ["C", "2i", 0.0343, 0.4007, 0.7929], ["C", "2i", 0.0459, 0.246, 0.7966], ["C", "2i", 0.0659, 0.7592, 0.5246], ["C", "2i", 0.1009, 0.1651, 0.1578], ["C", "2i", 0.0887, 0.9155, 0.6571], ["C", "2i", 0.1241, 0.0537, 0.3711], ["C", "2i", 0.1482, 0.2141, 0.5035], ["C", "2i", 0.1353, 0.8961, 0.8448], ["C", "2i", 0.1818, 0.262, 0.0945], ["C", "2i", 0.185, 0.8215, 0.6048], ["C", "2i", 0.2002, 0.5066, 0.7571], ["C", "2i", 0.2034, 0.7667, 0.9741], ["C", "2i", 0.2413, 0.1198, 0.451], ["C", "2i", 0.2286, 0.1979, 0.7648], ["C", "2i", 0.2892, 0.8631, 0.9116], ["C", "2i", 0.3801, 0.4561, 0.7253], ["C", "2i", 0.398, 0.3035, 0.7296], ["H", "2i", 0.0938, 0.3741, 0.9794], ["H", "2i", 0.0883, 0.8357, 0.1771], ["H", "2i", 0.1066, 0.5605, 0.1824], ["H", "2i", 0.2004, -0.0199, 0.3315], ["H", "2i", 0.1883, 0.6261, 0.7529], ["H", "2i", 0.2224, 0.1395, 0.2087], ["H", "2i", 0.2387, 0.2648, 0.5661], ["H", "2i", 0.3645, 0.3131, 0.0973], ["H", "2i", 0.3516, 0.7998, 0.6263], ["H", "2i", 0.4069, 0.0973, 0.4735], ["H", "2i", 0.4726, 0.9095, 0.913], ["H", "2i", 0.4595, 0.734, 0.2946], ["P", "2i", 0.2617, 1.0005, 0.758], ["O", "2i", 0.493, 0.0063, 0.2419], ["Cl", "2i", 0.1901, 0.6504, 0.4564], ["Cl", "2i", 0.3944, 0.7221, 0.0565], ["Cl", "2i", 0.4162, 0.4165, 0.3237]], "relaxed_in": "r²SCAN+rVV10", "starting_structure": "a measured one from the Crystallography Open Database"}, "values": {"r²SCAN_gap_without_the_coupling_eV": 3.75, "r²SCAN_gap_with_the_coupling_eV": 3.75, "valence_top_at": "zone-boundary point k = (0.5, 0, −0.5)", "conduction_bottom_at": "near k = (0.38, −0.13, 0.21)", "valence_spin_splitting_meV": 0, "valence_spin_splitting_coefficient_α_eV_Å": 0, "conduction_spin_splitting_meV": 0, "conduction_spin_splitting_coefficient_α_eV_Å": 0}, "ground_state": {"method": "r²SCAN+rVV10", "program": "dft", "energy_above_hull_meV_per_atom": 201, "magnetic_order": "none"}, "notes_on_the_results": {"notes": ["Without the coupling, neither edge is a threefold level that lies clear of the other bands, so no split-off energy is given.", "The remaining notes are on the crystal's structure and ground state.", "Its volume ends 8% smaller than in the measured structure from which it began. The calculation leaves out thermal and zero-point expansion."]}, "run_times": {"this_property": ["r²SCAN single point, 2 runs (70 atoms): 16 s (12 k-points) and 34 s (48 k-points) on 16 vCPUs (Intel Xeon).", "r²SCAN single point with band energies, 3 runs (70 atoms, 12 k-points): from 33 s (bands at 30 k-points) to 61 s (bands at 64 k-points) on 16 vCPUs (Intel Xeon), summing to 2.1 min.", "r²SCAN+SOC single point with band energies (70 atoms, 12 k-points, with a search for the band edges over many further k-points): 49 s on 16 vCPUs (Intel Xeon).", "Together these used 61 vCPU-minutes."]}}